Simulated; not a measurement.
{"formula": "LuAu2", "space_group": "I4/mmm", "property": "relaxed structure and ground state", "method": {"name": "r²SCAN+rVV10", "program": "dft", "spin_orbit_shift_from": {"band gap": "r²SCAN+rVV10+SOC", "formation energy": "r²SCAN+rVV10+SOC"}, "in_general": "The crystal is relaxed with density functional theory in a plane-wave PAW code, using r²SCAN+rVV10, with spin. That is r²SCAN, a meta-GGA functional, with the nonlocal rVV10 term for dispersion forces. DFT starts from a learned potential's guess (PET-MAD or PET-OMat) where that lies near the starting structure, and from the starting structure too where the guess goes far. A few collinear magnetic orders are tried wherever a moment survives, and the relaxation keeps the starting symmetry unless such an order lowers it. All this is at 0 K, for perfectly ordered crystals, without zero-point energy, spin–orbit coupling or a Hubbard U."}, "values": {"volume_Å3_per_atom": 19.45, "density_g_per_cm3": 16.19, "formation_energy_eV_per_atom": -0.919, "cohesive_energy_eV_per_atom": 4.99, "band_gap_eV": 0.0, "formation_energy_with_spin_orbit_eV_per_atom": -0.933, "band_gap_with_spin_orbit_eV": 0.0, "magnetic_order": "none"}, "structure": {"cell": {"a": 3.627, "c": 8.872}, "sites": [["Lu", "2a", 0, 0, 0], ["Au", "4e", 0, 0, 0.3352]], "relaxed_in": "r²SCAN+rVV10", "starting_structure": "a calculated one from the Materials Project", "before_relaxation": {"space_group": "I4/mmm", "cell": {"a": 3.645, "c": 8.897}, "sites": [["Lu", "2a", 0, 0, 0], ["Au", "4e", 0, 0, 0.3361]]}}, "notes_on_the_results": {"notes": ["Relaxed LuAu₂: space group I4/mmm, 3 atoms in the primitive cell, 19.45 Å³ per atom, 16.19 g/cm³", "Neighbours: Lu has 10 Au (8 at 2.95 and 2 at 2.97 Å) and 4 Lu at 3.63 Å. Au has 5 Au (1 at 2.92 and 4 at 2.98 Å) and 5 Lu (4 at 2.95 and 1 at 2.97 Å).", "Formation energy: −0.919 eV per atom, from hcp Lu (space group P6_3/mmc, ferromagnetic in r²SCAN+rVV10, unlike the real metal; the moments lower it by about 25 meV per atom) and fcc Au (space group Fm-3m).", "Magnetism: no moments. No lower state came from starting with parallel spins.", "Band gap (r²SCAN+rVV10): none, so it is a metal. The density of states at the Fermi level, averaged over about 0.1 eV, is 0.31 per eV per atom.", "In r²SCAN+rVV10 it is a metal with spin–orbit coupling and without it. The coupling hardly changes the density of states at the Fermi level.", "In r²SCAN+rVV10 the coupling lowers the formation energy by 0.014 eV per atom, to −0.933."]}, "run_times": {"this_calculation": ["r²SCAN+rVV10 single point, 4 runs (3 atoms): from 5 s (147 k-points, spin-polarised) to 10 s (512 k-points, spin-polarised, light settings) on 4 vCPUs (Intel Xeon), summing to 26 s.", "r²SCAN+rVV10 relaxation (3 atoms, 600 k-points, 5 steps): 8 s on 4 vCPUs (Intel Xeon).", "r²SCAN+rVV10 relaxation (3 atoms, 3,888 k-points, 4 steps): 8 s on 16 vCPUs (Intel Xeon).", "r²SCAN+rVV10 single point with band energies (3 atoms, 864 k-points, bands at 336 k-points): 12 s on 4 vCPUs (Intel Xeon).", "r²SCAN+rVV10 single point with density of states (3 atoms, 3,087 k-points): 14 s on 4 vCPUs (Intel Xeon).", "r²SCAN+rVV10+SOC single point with density of states (3 atoms, 3,087 k-points): 10 s on 16 vCPUs (AMD EPYC).", "Together these used 8.8 vCPU-minutes."]}}